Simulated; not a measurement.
{"material": "C2/m TiO(20-1) on Fm-3m TiN(100)", "family": "joints between two conductors", "design": {"substrate": "TiN", "film": "TiO", "fit": 1}, "method": "One abrupt interface between two stoichiometric slabs in vacuum, at 0 K, with the film strained to the substrate. Each crystal was relaxed beforehand in r²SCAN+rVV10 in VASP. The learned potential PET-MAD ranked its faces and endings, and with D3 chose the arrangement, and but for a ferromagnet set the film's thinning and inner displacements and each slab's far face, which DFT holds as they are. r²SCAN+rVV10 in our DFT code (PAW, 480 eV, dipole correction) relaxed up to 6 Å on each side of the interface, and the same atoms of each slab alone, for up to three pairs of endings. The values are those of the pair with the highest work of separation less what its two cuts cost in the potential.", "check_against_measurements": {"summary": "The works were compared with published values for 30 pairs. The 6 pairs of solid elements, whose values rest on estimated surface energies, were 0.27 J/m² off (root mean square), but the 24 of a metal on a carbide, nitride or boride, mostly measured as liquid drops and then raised by 28% (the median by which the solid metals' calculated surface energies exceed their liquids' measured surface tensions), were 1.3 J/m² too high on average, and their differences hardly beat predicting none (1.15 against 1.26 J/m²). The work functions of 41 faces, nearly all of elements, were 0.31 eV off, and 0.11 eV too low on average. Works between other compounds, and the distance, are unchecked. About a fifth of the library was added after this comparison: most of its magnets, ordered alloys and semimetals, every crystal of over 24 atoms, and those with Pr, Nd or a noble gas.", "properties": {"work of separation": {"bar": "missed, with an error in a change of 1.18 J/m², against a bar of 0.45 and 1.44 for predicting no change", "least_change_taken_as_resolved": "1.45 J/m²"}, "contact potential": {"bar": "missed, with an error in a change of 0.41 eV, against a bar of 0.30 and 0.82 for predicting no change", "least_change_taken_as_resolved": "0.45 eV"}}}, "known_limit": "Where a line on other endings gives only their values, their warnings weren't printed. Such an ending may have a field, charge in its bands, next to no gap or rearranged atoms, as about half of those in a test of junctions did.", "warnings": ["Nothing tests whether the two crystals would react, or whether this interface could be grown. Other faces, endings or oxygen contents can give very different values."], "substrate": {"formula": "TiN", "space_group": "Fm-3m", "lattice_lengths_A": [4.233, 4.233, 4.233], "face": "(100)", "cells_in_the_ending": 1, "outer_planes_before_relaxing": "TiN, TiN at 2.1 Å", "bare_work_function_eV": 2.84}, "film": {"formula": "TiO", "space_group": "C2/m", "lattice_lengths_A": [9.291, 4.128, 5.825], "face": "(20-1)", "cells_in_the_ending": 1, "outer_planes_before_relaxing": "Ti₃O₂, TiO₃ at 2.1 Å, Ti at 2.3 Å", "bare_work_function_eV": 2.77}, "fit": "1 cell of TiO(20-1) on 3 of TiN(100), with [010] along [001], in 26.9 Å² and 66 atoms; the film is strained by +2.5% and +1.2% in the plane and −1.0% along its normal", "values": {"work_of_separation_J_per_m2": 3.57, "shortest_distance_across_A": 2.07, "contact_potential_eV": -0.07}, "standard_errors": {}, "definitions": {"work_of_separation_J_per_m2": "The energy to part the interface into two relaxed slabs, with the film still strained.", "shortest_distance_across_A": "The shortest distance between an atom of the substrate and one of the film.", "contact_potential_eV": "The film's work function less the substrate's, on the bare faces that join."}, "search": ["the learned potential PET-MAD, with D3's dispersion, relaxed 32 placings of 2 pairs of endings, and has a work of separation of 3.92 J/m² for this one", "TiN ends, before relaxing and in one cell of its face, in TiN, TiN at 2.1 Å", "TiO ends, before relaxing and in one cell of its face, in Ti₃O₂, TiO₃ at 2.1 Å, Ti at 2.3 Å"], "other_endings": ["in the same DFT with TiO ending in TiO₃, Ti at 0.3 Å, Ti₃O₂ at 2.2 Å, which ranks 0.56 J/m² behind: contact potential −0.23 eV and work of separation 3.01 J/m²"], "bonding": "shortest distance across 2.07 Å (Ti–N, the film's atom first); contacts within 1.17 times their covalent radii and 0.7 Å of both atoms' shortest: Ti–N 11.2 per nm² at 2.07–2.09 Å, O–Ti 7.4 per nm² at 2.11–2.19 Å", "structure": {"cell_A": [[2.993, 2.993, 0.0], [-5.986, 2.993, 0.0], [0.0, 0.0, 36.0]], "symbols": "Ti N Ti N Ti N Ti N Ti N Ti N Ti N Ti N Ti N Ti N Ti N Ti N Ti N Ti N Ti N Ti N Ti N Ti N Ti O O O Ti O Ti Ti Ti O Ti O O O Ti O Ti Ti Ti O Ti O O O Ti O Ti Ti Ti O", "substrate_atoms": 36, "positions_from_the_learned_potential_A": [[-1.5, 4.49, 6.74], [-2.99, 2.99, 6.55], [-3.0, 2.99, 8.74], [-1.5, 4.49, 8.72], [-1.5, 4.49, 10.82], [-2.99, 2.99, 10.85], [-2.99, 2.99, 12.95], [-1.5, 4.49, 12.94], [-1.5, 4.49, 15.08], [-2.99, 2.99, 15.05], [-3.01, 3.02, 17.12], [-1.48, 4.48, 17.17], [-4.49, 4.49, 6.74], [-5.98, 2.99, 6.55], [2.99, 2.99, 8.74], [-4.49, 4.49, 8.72], [1.49, 1.5, 10.82], [-2.99, 5.98, 10.85], [-0.0, 0.0, 12.94], [-4.49, 4.49, 12.94], [1.49, 1.5, 15.07], [-2.99, 5.98, 15.04], [0.0, 0.0, 17.13], [-4.49, 4.49, 17.16], [-1.5, 1.49, 6.74], [0.0, 2.99, 6.55], [-0.0, 2.99, 8.74], [-1.5, 1.49, 8.72], [-1.5, 1.5, 10.82], [-0.0, 2.99, 10.85], [-0.0, 2.99, 12.95], [-1.5, 1.5, 12.94], [-1.49, 1.49, 15.07], [-0.0, 2.99, 15.04], [0.02, 2.97, 17.11], [-1.51, 1.51, 17.17], [-2.87, 5.85, 29.35], [-1.36, 1.36, 29.43], [-1.5, 4.5, 29.43], [1.42, 1.58, 29.45], [-0.08, 3.09, 29.29], [-2.97, 5.97, 27.4], [-1.45, 4.45, 27.39], [-1.52, 1.53, 27.4], [1.49, 1.51, 27.38], [-3.0, 3.01, 27.31], [0.07, 2.94, 25.48], [-1.45, 4.45, 25.33], [-4.48, 4.48, 25.34], [-1.52, 1.53, 25.34], [-3.03, 3.04, 25.21], [0.03, 2.97, 23.38], [-4.46, 4.47, 23.34], [-1.49, 4.49, 23.31], [-1.5, 1.51, 23.29], [-0.0, 0.01, 23.27], [-2.93, 2.94, 21.38], [-4.44, 4.45, 21.29], [-1.48, 1.49, 21.29], [-1.52, 4.52, 21.28], [-0.04, 0.04, 21.17], [-2.98, 2.99, 19.26], [-1.46, 1.47, 19.26], [1.47, 1.52, 19.23], [-1.5, 4.5, 19.24], [0.0, 3.0, 19.22]], "relaxed_positions_A": [[-1.5, 4.49, 6.74], [-2.99, 2.99, 6.55], [-3.0, 2.99, 8.74], [-1.5, 4.49, 8.72], [-1.5, 4.49, 10.82], [-2.99, 2.99, 10.85], [-3.0, 3.0, 12.96], [-1.5, 4.49, 12.93], [-1.51, 4.5, 15.07], [-3.0, 3.0, 15.05], [-3.0, 3.0, 17.08], [-1.5, 4.49, 17.19], [-4.49, 4.49, 6.74], [-5.98, 2.99, 6.55], [2.99, 2.99, 8.74], [-4.49, 4.49, 8.72], [1.49, 1.5, 10.82], [-2.99, 5.98, 10.85], [-0.0, 0.0, 12.95], [-4.49, 4.49, 12.93], [1.49, 1.5, 15.06], [-3.0, 5.99, 15.05], [-0.01, 0.01, 17.12], [-4.5, 4.5, 17.19], [-1.5, 1.49, 6.74], [0.0, 2.99, 6.55], [-0.0, 2.99, 8.74], [-1.5, 1.49, 8.72], [-1.5, 1.5, 10.82], [-0.0, 2.99, 10.85], [0.0, 2.99, 12.96], [-1.5, 1.5, 12.93], [-1.49, 1.49, 15.06], [-0.01, 3.0, 15.03], [0.0, 2.99, 17.09], [-1.51, 1.51, 17.19], [-2.83, 5.79, 29.36], [-1.31, 1.3, 29.44], [-1.45, 4.44, 29.44], [1.47, 1.53, 29.46], [-0.03, 3.03, 29.3], [-2.92, 5.92, 27.41], [-1.4, 4.39, 27.4], [-1.47, 1.47, 27.41], [1.54, 1.45, 27.39], [-2.95, 2.96, 27.32], [0.11, 2.89, 25.49], [-1.4, 4.39, 25.34], [-4.43, 4.42, 25.34], [-1.47, 1.48, 25.35], [-2.98, 2.98, 25.22], [0.06, 2.93, 23.39], [-4.42, 4.42, 23.36], [-1.45, 4.45, 23.32], [-1.48, 1.48, 23.31], [0.03, -0.03, 23.26], [-2.9, 2.9, 21.43], [-4.41, 4.41, 21.31], [-1.48, 1.48, 21.3], [-1.53, 4.53, 21.3], [-0.06, 0.06, 21.15], [-2.98, 2.98, 19.28], [-1.45, 1.45, 19.28], [1.46, 1.53, 19.27], [-1.56, 4.55, 19.26], [-0.02, 3.01, 19.2]], "largest_force_eV_per_A": 0.043}, "run_times": ["structure search with the learned potential PET-MAD and D3 (66 atoms): 123 s on 16 vCPUs (AMD EPYC).", "r²SCAN+rVV10 relaxation of a slab in our DFT code, 5 runs (30 to 66 atoms): 27 to 119 s each on 16 vCPUs (AMD EPYC).", "r²SCAN+rVV10 single point of a slab in our DFT code, 5 runs (30 to 66 atoms): 19 to 121 s each on 16 vCPUs (AMD EPYC)."]}